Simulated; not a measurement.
{"property": "capture of carriers at a defect's level", "host": "wurtzite AlN", "formula": "AlN", "space_group": "P6_3mc", "defect": "Ca on a site of Al next to Zr on a site of Al", "symbol": "Ca_Al–Zr_Al", "level": "(+1/0)", "method": "Every value is calculated by DFT, and not measured, in our plane-wave PAW DFT code. Each is under its method's name: the screened hybrid HSE06; DD-r²SCAN, which is r²SCAN with a share of 1/ε∞ = 0.236 of unscreened exact exchange; the middle-range hybrid HISS; or plain r²SCAN, whose gap is too narrow. The cell has 160 sites, on r²SCAN's lattice, with one mean-value k-point and smooth cutoffs centred on 480 eV (HSE06 and HISS) and 510 eV (DD-r²SCAN and r²SCAN). Each charge's start came from a search of many sites, shapes and spins in r²SCAN and HSE06, on an earlier build. HSE06 relaxed those starts. To find two states that a downhill path joins, one charge's structure is then given the other charge and relaxed. Each method relaxed both states at those spins, and followed each along the line through the minima, with closed shells kept unpolarised. Lower electronic states were searched for at both minima's structures, and not at the other points. The points take a looser SCF tolerance than the default, which moved a test's energy by under 0.2 meV. Where the carrier leaves its orbital on the defect, the difference of the two curves is extended as a straight line. Levels have Kumagai and Oba's correction (Phys. Rev. B 89, 195205), and count from that method's own band edges. The ions beyond the cell are added, as a second vibration that a point charge displaces, to the relaxation energies, Huang–Rhys factors, light, barriers and cross-sections. Cross-sections follow Alkauskas, Yan and Van de Walle (Phys. Rev. B 90, 075202), on each method's anharmonic curves. All take HSE06's electron–phonon coupling with the bands within 26 meV of the edge, uncorrected for the cell's charge, and a point charge's Sommerfeld factor at HSE06's harmonic mean mass. That analysis is by our own code. There is no spin–orbit coupling, dispersion term, vibrational entropy or narrowing of the gap by vibrations.", "lab_check": {"result": "This kind missed most of the marks that were set before it was compared with measurements. Only its levels passed. The figures are HSE06's, mostly for Si, Ge and GaN, and no gate oxide or silicon nitride was checked.", "levels": "Passed in HSE06 and DD-r²SCAN, and missed in the other two. 55 of 57 were found, and missed by 0.13 eV on average (10% of the gap), and by up to 0.67. DD-r²SCAN's missed by 0.13, HISS's by 0.18 and r²SCAN's by 0.28. Differences within a host missed by 0.14 eV, which is 90% of their mean size, though those over 0.2 eV had the right sign in 93% of pairs. The only three in oxides (Ga₂O₃ and ZnO) were all about 0.4 eV too shallow (34 to 71% of their depth). HSE06's gaps of GaN and AlN are 8% too narrow, and the other hybrids' 5 to 16% too wide. Oxides' gaps may be further off.", "relaxation_energies": "Missed. 20 were too large by 0.17 eV on average (53% of the measured mean), as an offset and not a factor, and the other hybrids' were larger still. In GaN about 0.07 eV of that comes from how the measured ones are defined. Changes within a host were good to 28%, and those over 0.1 eV had the right sign in 96% of pairs. Ten phonon energies were 37% too low, largely as they leave out the ions beyond the cell.", "light": "Missed. All 16 energies were too low, by 0.45 eV on average (17%; DD-r²SCAN's missed by 12% and HISS's by 11%) and by up to 1.3 in ZnO, though changes over 0.2 eV within a host all had the right sign. Ten widths in GaN were within 11% on average, but their order was unreliable.", "cross_sections": "Missed badly. 30 of 44 got a value. The 16 that release under three times their relaxation energy were off by a median factor of 10, and by up to 10⁵. The other 14 were off by a median factor of about 6,000, and by up to 10¹⁰ or more, nearly all too low, as were all 7 at attractive centres.", "barriers": "Missed. The cross-sections' own had a value for only 11, which missed by 0.02 eV on average, or as much as their size. Of the 16 classical barriers on the curves, 8 were under 0.1 eV, and the rest were 0.12 to 2.3 eV. So a high barrier or a small cross-section here doesn't show that the real capture is slow."}, "known_error": "A random sample, of 69 levels of 25 defects, was repeated in HSE06 in a cell about twice as large, at one k-point. In gaps over 2 eV the levels moved by 0.3% of the gap on average, the relaxation energies by 1.5% of their mean and the barriers by 5% of theirs. In narrower gaps those were 1.3%, 7% and 27%, the last mostly in a few cases. Cross-sections typically moved under twofold, but at worst by over 10⁵ (in Ge). By the later, fuller set of those repeats, about one in nine distances between the minima, and one in seven Huang–Rhys factors, moved by 10% or more. Searching 26 crossings in all coordinates changed their barriers by about 20% of their mean, and lowered 5 by over 0.1 eV. In a small cell, VASP's HSE06 repeated 172 sums of the two relaxation energies to 0.3% of their mean in the wider gaps, and to 0.5% in the narrower. In one more it ended in another electronic state, and was 55% higher. A barrier that rests on an extended curve is rough. Searching 61 defects again, with three times the random moves, found a lower state at 7 of their 183 stable charges (4%).", "definitions": "Q is the mass-weighted distance along the straight line from the higher charge's minimum (x = 0) to the lower's (x = 1). A charge's relaxation energy is its energy at the other's structure above its own minimum. Its phonon energy is from the cell's curvature along Q about that minimum, and its Huang–Rhys factor counts the phonons in its relaxation. A barrier on the curves is the least classical energy at which the two states meet, with the carrier at its band's edge. Tunnelling or a crossing off the line can make a real activation energy far lower, and a repulsive centre's field adds to it. Marcus's is (released − λ)²/4λ, for the mean relaxation energy λ, where the two are within twofold. A capture is inverted if it releases more than the final charge's relaxation energy. Light's energies are vertical ones, between the level and that band's edge. They're given where they lie in the gap and both charges keep the carrier on the defect, and don't show that it glows. A width is at half height, for a Gaussian. It takes one vibration along the line for all those in the cell, and so is narrower than they would give wherever soft and stiff ones both take part. A cross-section is for direct capture by many phonons alone, into one final structure, and is the coefficient over √(3kT/m), with the density-of-states mass. It leaves out capture through excited or hydrogen-like states, other vibrations, Auger capture and light, so a real one can be far larger. The carrier is taken to be in its band, though many oxides trap holes by themselves. A host's atom between the sites, with an empty site beside it, has sometimes just swung aside by about 1 Å, with its bonds whole. A small v is a vacancy.", "notes_with_values_in_HSE06_unless_they_name_another_method": ["Some of these results are doubtful; see the notes after them."], "band_gap_eV": {"HSE06": 5.59, "DD-r²SCAN": 6.65, "HISS": 6.62, "r²SCAN": 4.91}, "level_above_valence_band_eV": {"HSE06": 0.55, "DD-r²SCAN": 1.08, "HISS": 0.99, "r²SCAN": 0.13}, "distance_between_the_minima_u½Å": {"HSE06": 1.53, "DD-r²SCAN": 1.54, "HISS": 1.52, "r²SCAN": 1.35}, "longest_move_of_an_atom_Å": {"HSE06": 0.15, "DD-r²SCAN": 0.14, "HISS": 0.14, "r²SCAN": 0.13}, "part_of_each_relaxation_energy_from_ions_beyond_the_cell_eV": 0.2, "states": [{"charge": 1, "net_spin_μB": 1, "structure_in_HSE06": "One Ca lies on a 4-fold site of Al, with 4 N at 2.18 to 2.23 Å. One Zr lies on a 4-fold site of Al, with 5 N at 2.00 to 2.82 Å. Those two atoms are 3.24 Å apart.", "relaxation_energy_eV": {"HSE06": 0.63, "DD-r²SCAN": 0.82, "HISS": 0.9, "r²SCAN": 0.38}, "phonon_energy_meV": {"HSE06": 45, "DD-r²SCAN": 48, "HISS": 50, "r²SCAN": 35}, "Huang_Rhys_factor": {"HSE06": 11.0, "DD-r²SCAN": 15.0, "HISS": 16.0, "r²SCAN": 6.9}}, {"charge": 0, "net_spin_μB": 0, "structure_in_HSE06": "One Ca lies on a 4-fold site of Al, with 4 N at 2.19 to 2.23 Å. One Zr lies on a 4-fold site of Al, with 5 N at 1.99 to 2.82 Å. Those two atoms are 3.24 Å apart.", "relaxation_energy_eV": {"HSE06": 0.83, "DD-r²SCAN": 0.9, "HISS": 0.95, "r²SCAN": 0.63}, "phonon_energy_meV": {"HSE06": 48, "DD-r²SCAN": 51, "HISS": 53, "r²SCAN": 45}, "Huang_Rhys_factor": {"HSE06": 15.0, "DD-r²SCAN": 16.0, "HISS": 16.0, "r²SCAN": 11.0}}], "electron_capture": {"reaction": "Ca_Al–Zr_Al(+1) + e⁻ → Ca_Al–Zr_Al(0)", "centre": "attractive", "energy_released_eV": {"HSE06": 5.05, "DD-r²SCAN": 5.56, "HISS": 5.63, "r²SCAN": 4.78}, "barrier_on_the_curves_eV": {"HSE06": "over 2.5", "DD-r²SCAN": "over 2.5", "HISS": "over 2.5", "r²SCAN": "over 2.5"}, "Marcus's_barrier_eV": {"HSE06": "over 2.5", "DD-r²SCAN": "over 2.5", "HISS": "over 2.5", "r²SCAN": "over 2.5"}, "emitted_light_eV": {"HSE06": 4.21, "DD-r²SCAN": 4.66, "HISS": 4.69, "r²SCAN": 4.15}, "its_width_at_0_K_eV": {"HSE06": 0.54, "DD-r²SCAN": 0.56, "HISS": 0.58, "r²SCAN": 0.51}, "absorbed_light_that_frees_the_carrier_eV": {"DD-r²SCAN": 6.39, "HISS": 6.53}, "doubts_on_the_cross_section": "In HSE06 the capture releases over three times its relaxation energy, where one vibration gives far too little, and other routes usually take over. An attractive centre often captures much faster through its hydrogen-like states.", "direct_multiphonon_cross_section_at_300_K_cm²": {"HSE06": "under 1e-24", "DD-r²SCAN": "under 1e-24", "HISS": "under 1e-24", "r²SCAN": "under 1e-24"}, "in_HSE06": {"coupling_eV_per_u½Å": 0.0012, "coupling_taken_at": "Ca_Al–Zr_Al(+1)", "Sommerfeld_factor_at_300_K": 11.0}}, "hole_capture": {"reaction": "Ca_Al–Zr_Al(0) + h⁺ → Ca_Al–Zr_Al(+1)", "centre": "neutral", "energy_released_eV": {"HSE06": 0.55, "DD-r²SCAN": 1.08, "HISS": 0.99, "r²SCAN": 0.13}, "barrier_rests_on_an_extended_curve_in": "HSE06, DD-r²SCAN and HISS", "barrier_on_the_curves_eV": {"HSE06": 0.01, "DD-r²SCAN": 0.03, "HISS": 0.0, "r²SCAN": 0.05}, "Marcus's_barrier_eV": {"HSE06": 0.01, "DD-r²SCAN": 0.01, "HISS": 0.0, "r²SCAN": 0.07}, "emitted_light_eV": {"DD-r²SCAN": 0.26, "HISS": 0.08}, "absorbed_light_that_frees_the_carrier_eV": {"HSE06": 1.38, "DD-r²SCAN": 1.98, "HISS": 1.93, "r²SCAN": 0.76}, "direct_multiphonon_cross_section_at_300_K_cm²": {"HSE06": 4.6e-16, "DD-r²SCAN": 3.5e-16, "HISS": 5.1e-16, "r²SCAN": 1.7e-16}, "its_range_among_the_hybrids_in_decades": 0.2, "in_HSE06": {"coupling_eV_per_u½Å": 0.0091, "coupling_taken_at": "Ca_Al–Zr_Al(+1)", "Sommerfeld_factor_at_300_K": 1.0, "coefficient_at_300_K_cm³_per_s": 4.3e-09, "cross_section_cm²": {"150 K": 7.1e-16, "450 K": 3.4e-16}, "its_activation_energy_near_300_K_eV": -0.02}}, "agreement_between_methods": {"the_level_lies": {"in the gap's lower half": "HSE06, DD-r²SCAN, HISS and r²SCAN"}, "the_lower_barrier_on_the_curves_is": {"the hole's": "HSE06, DD-r²SCAN, HISS and r²SCAN"}, "the_electron's_capture_is": {"inverted": "HSE06, DD-r²SCAN, HISS and r²SCAN"}, "the_hole's_capture_is": {"not inverted": "HSE06 and r²SCAN", "inverted": "DD-r²SCAN and HISS"}, "range_of_λ_among_the_hybrids_as_percent_of_its_mean": 23}, "atoms_in_HSE06": {"orbital_that_takes_the_carrier": "By Löwdin's projections at x = 0.5 and one k-point, which can make like atoms differ, it has 62% on N7 (mostly p), 7% on N9 (mostly p) and 6% on N10 (mostly p), and 4% on the half of the atoms that is furthest from the defect.", "bonds_and_near_distances_that_change_most_Å_from_+1_to_0": ["Al3–N7 1.923 → 1.827", "Al1–N7 1.906 → 1.827", "N7–Al2 1.901 → 1.824", "N4–Ca1 3.025 → 3.095", "Al2–N8 1.872 → 1.912", "N7–Ca1 2.225 → 2.186"], "columns": "atom | place at x = 0, in Å from the defect's middle | move to x = 1, in Å | moments at x = 0 and 1, in μB | Bader charges likewise", "nearest_atoms": ["Ca1 | 0.04 -0.97 1.30 | -0.08 0.06 0.05 | 0.07 0.00 | 1.45 1.43", "Zr1 | -0.04 0.97 -1.30 | 0.01 -0.01 -0.01 | 0.00 0.00 | 2.33 2.33", "N1 | -0.04 1.17 0.69 | 0.00 0.05 -0.02 | 0.00 0.00 | -2.13 -2.13", "N2 | -1.76 1.92 -1.81 | 0.00 0.00 -0.01 | 0.00 0.00 | -2.27 -2.27", "N3 | 1.68 1.92 -1.81 | 0.01 0.00 -0.01 | 0.00 0.00 | -2.27 -2.27", "N4 | -0.03 -1.06 -1.72 | -0.01 0.00 -0.02 | 0.01 0.00 | -2.29 -2.29", "N5 | -1.81 -1.91 0.66 | -0.03 -0.02 -0.02 | 0.01 0.00 | -2.38 -2.39", "N6 | -0.03 -0.88 3.50 | 0.00 0.00 0.06 | 0.01 0.00 | -2.39 -2.40", "N7 | 1.89 -2.00 0.59 | -0.12 0.07 0.05 | 0.64 0.00 | -1.80 -2.39", "Al1 | 1.55 -3.71 1.36 | 0.01 0.10 -0.04 | 0.02 0.00 | 2.48 2.48", "Al2 | 3.19 -0.84 1.37 | -0.07 -0.07 -0.04 | 0.02 0.00 | 2.48 2.48", "Al3 | 1.61 -1.88 -1.31 | -0.01 0.00 0.13 | 0.02 0.00 | 2.48 2.48", "N8 | 3.06 0.92 0.74 | 0.01 0.00 0.00 | 0.00 0.00 | -2.48 -2.48", "N9 | 4.65 -1.79 0.74 | 0.02 0.01 0.01 | 0.06 0.00 | -2.44 -2.48", "N10 | 3.11 -4.51 0.74 | 0.00 -0.02 0.01 | 0.05 0.00 | -2.44 -2.48"]}, "curves_in_HSE06": {"columns": "x | Q in u½Å | the cell's energy in eV above its own minimum, of Ca_Al–Zr_Al(+1) | of Ca_Al–Zr_Al(0). Brackets mark a point that the curve leaves out, as one charge's electrons are changing their state there or before it, and a dash one that wasn't obtained.", "points": ["-2.20 | -3.37 | 2.585 | 5.740", "-1.59 | -2.44 | 1.390 | 3.917", "-1.03 | -1.59 | 0.595 | 2.489", "-0.50 | -0.77 | 0.143 | 1.400", "0.00 | 0.00 | 0.000 | 0.635", "0.25 | 0.38 | 0.035 | 0.361", "0.50 | 0.77 | 0.136 | 0.162", "0.75 | 1.15 | 0.289 | 0.041", "1.00 | 1.53 | (0.433) | 0.000", "1.46 | 2.25 | (0.629) | 0.144", "1.94 | 2.98 | – | 0.605", "2.43 | 3.72 | – | 1.404", "2.93 | 4.50 | – | 2.603"]}, "host_crystal": {"primitive_cell_Å": ["3.1071 0.0000 0.0000", "-1.5536 2.6908 0.0000", "0.0000 0.0000 4.9789"], "supercell_matrix": [[-4, 0, 0], [1, -2, 2], [2, 5, 0]], "nearest_image_Å": 12.4, "means_over_directions_in_r²SCAN": {"optical_permittivity": 4.24, "static_permittivity": 8.23, "mean_longitudinal_optical_phonon_meV": 113}, "masses_of_one_band_and_valley_in_HSE06": {"electron": {"density_of_states": 0.3, "harmonic_mean": 0.3}, "hole": {"density_of_states": 1.6, "harmonic_mean": 0.64}}}, "notes_on_the_results": {"notes_with_values_in_HSE06_unless_they_name_another_method": ["This Ca_Al–Zr_Al(+1) lies 0.08 eV above the lowest that was found at that charge, and so is metastable. The level between the two charges' lowest states is at 0.63 eV from the valence band's edge.", "In HSE06 the carrier changes its orbital on the defect between the minima. The curves keep to one orbital, so barriers beyond that change are less sure."]}, "run_times": ["HSE06 relaxation and search for lower electronic states in our DFT code, 4 runs (160 atoms): 17 to 27 s each on one H100.", "HSE06 in our DFT code: both charges' relaxations, the points of both curves, and the searches for lower electronic states (160 atoms): 141 s on one H100.", "HSE06 relaxation of the perfect supercell, and band edges in the primitive cell, in our DFT code (160 atoms): 16 s on one H200.", "HSE06 electron–phonon couplings with the band edges in our DFT code (160 atoms): 79 s on one H100.", "DD-r²SCAN in our DFT code: both charges' relaxations, the points of both curves, and the searches for lower electronic states (160 atoms): 187 s on one H100.", "DD-r²SCAN relaxation of the perfect supercell, and band edges in the primitive cell, in our DFT code (160 atoms): 17 s on one H200.", "HISS in our DFT code: both charges' relaxations, the points of both curves, and the searches for lower electronic states (160 atoms): 205 s on one H100.", "HISS relaxation of the perfect supercell, and band edges in the primitive cell, in our DFT code (160 atoms): 34 s on one H200.", "r²SCAN in our DFT code: both charges' relaxations, the points of both curves, and the searches for lower electronic states (160 atoms): 394 s on 32 vCPUs (Intel Xeon 6975P-C).", "r²SCAN relaxation of the perfect supercell, and band edges in the primitive cell, in our DFT code (160 atoms): 12 s on one H200."]}